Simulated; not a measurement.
{"property": "how strain changes a hop's barrier", "host": "zinc-blende GaP", "formula": "GaP", "defect": "an interstitial Cl", "symbol": "Cl_i", "method": "Plane-wave PAW DFT, in a supercell of 256 sites with one k-point away from Γ, Gaussian smearing of 0.01 eV and no symmetry, at 0 K and without vibrations, dispersion or spin–orbit coupling. The starts are the lowest form and the highest saddle of the lowest path for long-range travel that a search with elastic bands had found in r²SCAN, without strain and with an older build. r²SCAN relaxed the atoms to 0.005 eV/Å without strain, and to 0.01 at each strain of the series. The saddle, to twice those forces, came from a minimum-mode search that tested its curvature and order once but not its ends, and was mostly followed by relaxations across that mode and our own Newton steps along it. HSE06 and PBEsol each moved the atoms again, without strain. Each method has its own lattice and elastic constants, and its cutoff's middle is 450 eV in r²SCAN, 390 eV in HSE06 and 390 eV in PBEsol. Each relaxed cell was searched for lower electronic states. A strained one starts from the unstrained structure and magnetic order, so another form may come lower under strain. Dipoles come from the stress less the perfect supercell's, averaged over the defect's own symmetry. Charged formation energies have Kumagai and Oba's correction, with r²SCAN's static permittivity and its slope in the strain. Their dipoles take the band edge's own slope, in place of the program's estimated offset. A barrier is a plain difference of energies.", "known_error": "This kind missed its check against measurements. The main methods missed five measured migration volumes, all small, by 93% of their mean size on average. Only one was in a host with a gap, germanium, where r²SCAN has the right sign but over twice the size. No saddle's anisotropy was checked. A migration volume can depend on the supercell's size, mostly in oxides and Ge. In r²SCAN a larger supercell changed 13 of 77 migration volumes by over 10% and 0.5 Å³, with a median of 19% among those. Ten of them were among the 32 in oxides, and two among the five in Ge.", "definitions": "Strain and stress are positive in tension. The conventional cell's a lies along x and its b in the plane of x and y, and tensors are listed as xx, yy, zz, yz, xz and xy. The elastic dipole is minus the formation energy's slope in the strain, with the atoms' chemical potentials fixed. The relaxation volume is that energy's slope in the pressure, where 1 Å³ is 6.24 meV/GPa. It's the crystal's change of volume at a fixed number of sites. An atom's listed neighbours are only its nearest, and may leave out bonds that are over about a tenth longer. A charged defect's values depend on where its electrons go, and have the Fermi level tied to the valence band's top unless they name the conduction band. Where a strain splits either edge, dipoles and slopes take its mean. The barrier is the saddle's energy over the lowest form's, which needn't lie beside it, and leaves out the defect's formation. The migration dipole is the saddle's less the mean over the lowest form's orientations, and a positive migration volume means that pressure raises the barrier. Under biaxial strain the crystal is a film on the named plane with a free face, and under uniaxial stress a bar along the named direction with free sides, both by linear elasticity. Slopes are for the printed orientation under each equivalent plane or direction. The series takes at each sign the one that lowers the energy most, as if the defect could turn, and does so for the form and the saddle separately, so it gives the easiest copy of this hop, which needn't be enough for long-range travel. The barrier's slopes hold only while a strain splits the lowest form's orientations by less than kT.", "notes": ["Another saddle on the path lay within 0.15 eV of this one, and could become the highest under strain.", "This charge needn't be the stable one at a given Fermi level."], "host_crystal": {"space_group": "F-43m", "a_b_c_Å": {"r²SCAN": [5.452, 5.452, 5.452], "HSE06": [5.465, 5.465, 5.465], "PBEsol": [5.438, 5.438, 5.438]}, "volume_per_atom_Å3": {"r²SCAN": 20.26, "HSE06": 20.4, "PBEsol": 20.1}, "bulk_modulus_GPa": {"r²SCAN": 88, "HSE06": 88, "PBEsol": 85}, "elastic_constants_in_r²SCAN_GPa": {"C11": 142, "C12": 61, "C44": 73}, "band_gap_eV": {"r²SCAN": 1.85, "HSE06": 2.27, "PBEsol": 1.46}, "gap_under_pressure_meV_per_GPa": {"r²SCAN": -19.1, "HSE06": -20.1, "PBEsol": -21.1}}, "lowest_form": {"charge": 1, "net_spin_μB": 0, "structure_in_r²SCAN": {"point_group_within_0.04_Å": "m", "in_words": "One Cl lies between the sites, with 1 P at 2.08 Å and 1 Ga at 2.28 Å. One P has 1 Cl at 2.08 Å and 3 Ga at 2.35 to 2.41 Å, and lies 0.82 Å from a site of P, which in the perfect crystal has 4 neighbours at a mean 2.36 Å. The host's other largest moves are Ga by 0.84 Å, Ga by 0.32 Å and Ga by 0.32 Å.", "nearest_atoms_Å": ["P 0.72 -0.72 0.20", "Cl -0.72 0.72 -0.20", "Ga -1.60 1.60 -2.12", "Ga 1.71 -1.71 -1.69", "Ga -1.09 -1.84 1.32", "Ga 1.84 1.09 1.32"]}, "Bader_charges_and_volumes_in_r²SCAN": "Cl -0.66 e and 21.7 Å³; P -0.22 e and 21.5 Å³; the perfect host's Ga +0.92 e and 14.7 Å³; the perfect host's P -0.92 e and 25.8 Å³", "elastic_dipole_eV": {"r²SCAN": [13.0, 13.0, 14.6, -6.5, 6.5, -5.7], "HSE06": [12.7, 12.7, 14.2, -6.3, 6.3, -5.5], "PBEsol": [11.8, 11.8, 13.5, -5.8, 5.8, -4.8]}, "relaxation_volume_Å3": {"r²SCAN": 24.7, "HSE06": 24.1, "PBEsol": 23.3}, "relaxation_volume_with_the_Fermi_level_at_the_conduction_band_Å3": {"r²SCAN": 21.6, "HSE06": 20.9, "PBEsol": 19.9}}, "saddle": {"charge": 1, "net_spin_μB": 0, "structure_in_r²SCAN": {"point_group_within_0.04_Å": "mm2", "in_words": "One Cl lies between the sites, with 1 Ga at 2.21 Å and 2 P at 2.38 Å. One Ga has 1 Cl at 2.21 Å and 2 P at 2.23 Å, and lies 0.85 Å from a site of Ga, which in the perfect crystal has 4 neighbours at a mean 2.36 Å. The host's other largest moves are P by 0.50 Å and P by 0.50 Å.", "nearest_atoms_Å": ["Ga 0.00 -1.10 0.00", "Cl 0.00 1.10 0.00", "P 1.49 -1.82 1.49", "P -1.49 -1.82 -1.49", "P 1.67 1.35 -1.67", "P -1.67 1.35 1.67"]}, "Bader_charges_and_volumes_in_r²SCAN": "Cl -0.48 e and 20.4 Å³; Ga +0.99 e and 15.7 Å³", "elastic_dipole_eV": {"r²SCAN": [13.9, 18.1, 13.9, 0.0, -4.8, 0.0], "HSE06": [13.5, 17.7, 13.5, 0.0, -4.5, 0.0], "PBEsol": [12.8, 16.7, 12.8, 0.0, -4.1, 0.0]}, "relaxation_volume_Å3": {"r²SCAN": 27.9, "HSE06": 27.2, "PBEsol": 26.6}, "relaxation_volume_with_the_Fermi_level_at_the_conduction_band_Å3": {"r²SCAN": 24.8, "HSE06": 24.0, "PBEsol": 23.2}}, "hop": {"largest_moves_between_its_ends": "Ga by (-0.9, 0.0, 0.9) Å and Cl by (0.8, 0.0, -0.8) Å", "barrier_eV": {"r²SCAN": 1.13, "HSE06": 1.28, "PBEsol": 1.02}, "migration_dipole_eV": {"r²SCAN": [0.3, 4.5, 0.3, 0.0, -4.8, 0.0], "HSE06": [0.3, 4.5, 0.3, 0.0, -4.5, 0.0], "PBEsol": [0.5, 4.3, 0.5, 0.0, -4.1, 0.0]}, "migration_volume_Å3": {"r²SCAN": 3.2, "HSE06": 3.1, "PBEsol": 3.3}, "slopes_of_the_barrier": {"meV_per_%_of_biaxial_strain": {"(0 0 1), (1 0 0)": {"r²SCAN": -46, "HSE06": -45, "PBEsol": -44}, "(0 1 0)": {"r²SCAN": 32, "HSE06": 32, "PBEsol": 29}}, "meV_per_%_of_strain_under_uniaxial_stress": {"[1 1 0], [1 -1 0], [0 1 1], [0 1 -1]": {"r²SCAN": -23, "HSE06": -22, "PBEsol": -21}, "[1 0 -1]": {"r²SCAN": -33, "HSE06": -30, "PBEsol": -27}, "[1 0 1]": {"r²SCAN": 64, "HSE06": 61, "PBEsol": 56}}}, "classical_rates_with_an_assumed_prefactor_of_1e13_per_s": {"at_400_°C": {"log10_of_hops_per_s": {"r²SCAN": 4.6, "HSE06": 3.4, "PBEsol": 5.3}, "factor_at_1_GPa_of_pressure": {"r²SCAN": 0.71, "HSE06": 0.71, "PBEsol": 0.7}, "range_of_the_methods_in_decades": 1.9}}}, "agreement_of_the_methods": "Each of the defect's volumes and slopes has 3 methods. Of the 10 that aren't close to zero, they agree on every sign, and their range is a median 6% of the largest size.", "series_in_r²SCAN": {"hydrostatic_pressure": {"volume_change_%": [-1.5, 0.0, 1.5], "pressure_GPa": [1.36, 0.0, -1.27], "lowest_form": {"mean_distance_from_Cl_to_its_1_nearest_P_Å": [2.079, 2.083, 2.087]}, "saddle": {"mean_distance_from_Cl_to_its_1_nearest_Ga_Å": [2.204, 2.21, 2.217]}, "barrier_eV": [1.154, 1.128, 1.102]}, "biaxial_strain_on_(0 0 1)_unless_another_is_named": {"strain_%": [-2.0, -1.0, 0.0, 1.0, 2.0], "stress_GPa": [-3.24, -1.57, 0.0, 1.46, 2.83], "volume_change_per_unit_strain": 1.15, "lowest_form": {"plane": ["(0 0 1)", "(0 0 1)", null, "(0 1 0)", "(0 1 0)"], "mean_distance_from_Cl_to_its_1_nearest_P_Å": [2.082, 2.082, 2.083, 2.087, 2.09]}, "saddle": {"plane": ["(0 1 0)", "(0 1 0)", null, "(0 0 1)", "(0 0 1)"], "mean_distance_from_Cl_to_its_1_nearest_Ga_Å": [2.21, 2.21, 2.21, 2.218, 2.226]}, "barrier_eV": [1.106, 1.117, 1.128, 1.091, 1.053]}, "uniaxial_stress_along_[1 1 0]_unless_another_is_named": {"strain_%": [-1.0, 0.0, 1.0], "stress_GPa": [-1.52, 0.0, 1.45], "volume_change_per_unit_strain": 0.56, "lowest_form": {"direction": ["[1 1 0]", null, "[0 1 -1]"], "mean_distance_from_Cl_to_its_1_nearest_P_Å": [2.083, 2.083, 2.084]}, "saddle": {"direction": ["[1 0 1]", null, "[1 0 -1]"], "mean_distance_from_Cl_to_its_1_nearest_Ga_Å": [2.21, 2.21, 2.211]}, "barrier_eV": [1.133, 1.128, 1.166]}}, "run_times": ["r²SCAN relaxation and search for lower states of the perfect supercell, in the DFT code (256 atoms): 176 s on 32 vCPUs (AMD EPYC).", "r²SCAN relaxation and search for lower states, in the DFT code (257 atoms): 171 s on 32 vCPUs (AMD EPYC).", "r²SCAN relaxations and searches for lower states under strain of the perfect supercell, in the DFT code, 7 runs (256 atoms): 272 to 649 s each on 32 vCPUs (AMD EPYC).", "r²SCAN relaxations and searches for lower states under strain, in the DFT code (257 atoms): 1,578 s on 32 vCPUs (Intel Xeon).", "r²SCAN saddle search and search for lower states, in the DFT code (257 atoms): 714 s on 32 vCPUs (AMD EPYC).", "r²SCAN saddle searches and searches for lower states under strain, in the DFT code (257 atoms): 3,416 s on 32 vCPUs (Intel Xeon).", "HSE06 relaxation and search for lower states of the perfect supercell, in the DFT code (256 atoms): 56 s on one H200.", "HSE06 relaxation and search for lower states, in the DFT code (257 atoms): 54 s on one H200.", "HSE06 saddle search and search for lower states, in the DFT code (257 atoms): 56 s on one H200.", "PBEsol relaxation and search for lower states of the perfect supercell, in the DFT code (256 atoms): 196 s on 16 vCPUs (AMD EPYC).", "PBEsol relaxation and search for lower states, in the DFT code (257 atoms): 252 s on 16 vCPUs (AMD EPYC).", "PBEsol saddle search and search for lower states, in the DFT code (257 atoms): 322 s on 16 vCPUs (AMD EPYC)."]}